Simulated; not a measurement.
{"what": "Modifying a surface, as before an etch: H replaced by Cl, on Ge(110), with one H on each top Ge atom", "coverage": "12 exchanges in the cell, which is 8.8 per nm², or 2 for each (1×1) cell of the unreconstructed face", "series": "The coverage changes, through 1, 3, 6, 9 and 12 in the cell.", "method": "Plane-wave PAW DFT in our DFT code, with a smooth cutoff centred on 570 eV, a Γ-centred 3×3 mesh, a dipole correction, and Gaussian smearing of 0.02 eV, extrapolated to zero. Slabs and gases were relaxed in r²SCAN+rVV10. RPBE, rev-vdW-DF2 and HSE06 are single points on the r²SCAN+rVV10 structures and lattice, and of those only rev-vdW-DF2 has dispersion. The cell keeps the untreated lattice, so a modified layer can be strained. Energies have no zero-point, thermal or spin–orbit terms, and none is a barrier. Each slab's energy had a search for lower electronic states, spin-polarised ones included (a lighter one in HSE06). Each gas is the lowest of a few shapes, in each functional's own lowest spin, which needn't be the measured ground state.", "starting_surface": "Ge₆₀H₂₄, over 135.8 Å². The slab was cut from the bulk crystal, with 5 atomic layers and an H-capped back. The lowest layer and its H are held.", "search": "Basin hopping with short anneals, on the learned potentials PET-MAD-XS and PET-MAD-S (1.6), which have no spin, tried 19,539 structures, with the added atoms on the surface, in its bonds and beneath it. The lowest structures on like materials and with other added elements were also tried here, first on a learned potential. The surface's own atoms could move, but none was added or lost beyond the exchange, which fixes only the net composition. A structure didn't count if a molecule had come off (but for a hydride that hydrogen bonds hold), if two like added atoms had bonded, if one lay among the held atoms, or if it stood over 6 Å above the starting top. DFT calculated 18 of them and relaxed 4, with PET-MAD-S choosing the optimiser's steps. The lowest in this cell needn't be the real surface's form, nor one that it can reach.", "known_errors": "This kind's check against measurements passed for structures, and missed for energies and levels. In r²SCAN+rVV10, 25 bond lengths of adatoms on metals, Si and Ge were off by a mean 1.3% (0.03 Å), and the commonest site was right in all 30 layers, though for I on Ni(100) the lowest structure was a rebuilt one, and not the measured overlayer. It overbound H, O, Cl and I on metals by a mean 12% of the bond to the free atom (0.41 eV in 14 cases, against a mark of 8%), and by 28% in the four with a halogen. On those 14, rev-vdW-DF2 erred by 12% and RPBE by 5%. They take the lowest calculated coverage, which can be below the measured one. In r²SCAN+rVV10, eight changes of a work function, ionisation energy or electron affinity were off by a mean 38% (0.51 eV, against a mark of 25%), and 11 of 12 measured signs were right. The largest error was 87% (2.6 eV), for O on diamond, where the search found a rebuilt layer that the real surface needn't have. No binding energy was checked on a semiconductor. Against nine measured enthalpies of reactions among main-group gases, the bare electronic energies were off by a mean 2% (0.16 eV) in r²SCAN+rVV10, 8% in RPBE, 5% in rev-vdW-DF2 and 2% in HSE06. Against four of tungsten's fluorides, which also lack spin–orbit coupling, r²SCAN+rVV10 overbound by a mean 7% (0.9 eV). Removal energies haven't been checked against measurements, and aren't etch rates. They can jump by several eV between coverages, with how well the hole heals. Of about 1,600 whose remaining atoms another calculation also reached, a fifth were over 10% lower with the rest in its lowest known form. RPBE's removal energies can be far below the others'. In one test each on Si, TiN and HfO₂, relaxing the slabs in RPBE at its own volume raised them by 1, 5 and 19% (up to 0.65 eV), which closed under a fifth of that difference. A second search, twice as hard and from another seed, ended over 0.05 eV a cell above or below the first in 3 of 78 plain overlayers, and in 33 of 76 rebuilt layers. Those 33 differed by a median 3% of the mean reaction energy (0.04 eV), and four by over 10%. On the same structures and one k-point, VASP differed from our DFT code by a mean 0.7% in both 173 reaction energies (0.01 eV) and 100 removal energies (0.03 eV).", "lowest_structure_in_r²SCAN+rVV10": "The added atoms lie on the surface, and break none of its back bonds.", "reaction_energies_eV (negative is downhill)": [{"reaction": "H(surface) + HCl(g) → Cl(surface) + H₂(g)", "mean_from_the_starting_surface": {"r²SCAN+rVV10": -0.49, "RPBE": -0.17, "rev-vdW-DF2": -0.49, "HSE06": -0.23}, "methods_on_its_sign": "they agree", "mean_from_9_to_12_in_the_cell": {"r²SCAN+rVV10": -0.21, "RPBE": 0.22, "rev-vdW-DF2": -0.2, "HSE06": 0.1}}, {"reaction": "H(surface) + 1/2 Cl₂(g) → Cl(surface) + 1/2 H₂(g)", "mean_from_the_starting_surface": {"r²SCAN+rVV10": -1.45, "RPBE": -1.07, "rev-vdW-DF2": -1.35, "HSE06": -1.21}, "methods_on_its_sign": "they agree"}], "taking_off_an_atom": {"about": "The energy to take one atom of the surface into the gas, alone or with ligands from within 5 Å. PET-MAD-S ranked up to 12 unlike atoms that have enough within that reach, mostly with only their own and the nearest others, and DFT relaxed what the easiest of those left behind. That had no further search, so each value is an upper bound on its reaction's energy in this cell. A lone atom was taken from a modified site. Bonds and moves are net changes, since a like atom can drop into the hole. Only these products were tried.", "from_this_surface": [{"leaves_as": "GeCl(g)", "its_unpaired_electrons_in_r²SCAN+rVV10": 1, "energy_eV": {"r²SCAN+rVV10": 3.73, "RPBE": 1.72, "rev-vdW-DF2": 2.79, "HSE06": 3.26}, "methods_on_the_sign": "they agree", "bonds_cut": {"Ge–Ge": 3}, "net_bonds_gained_by_the_rest": {"Ge–Ge": 1}, "its_ligands": "It had 1 of its 1 ligand already.", "atoms_tried": 4, "largest_move_of_the_rest_Å": 1.73, "doubts": ["Some of these results are doubtful; see the notes after them."], "notes_on_the_results": {"doubts": ["It has little or no gap in r²SCAN+rVV10, and the mesh was chosen for a slab with one.", "In HSE06 the program warned of: unconfirmed state."]}}, {"leaves_as": "GeCl₂(g)", "its_unpaired_electrons_in_r²SCAN+rVV10": 0, "energy_eV": {"r²SCAN+rVV10": 2.23, "RPBE": -0.45, "rev-vdW-DF2": 1.06, "HSE06": 1.46}, "methods_on_the_sign": "they disagree, though the two with dispersion agree", "bonds_cut": {"Ge–Ge": 3, "Ge–Cl": 1}, "net_bonds_gained_by_the_rest": {"Ge–Ge": 2}, "its_ligands": "It had 1 of its 2 ligands, and took 1 from other atoms.", "atoms_tried": 3, "largest_move_of_the_rest_Å": 1.26, "doubts": ["Some of these results are doubtful; see the notes after them."], "notes_on_the_results": {"doubts": ["It has little or no gap in r²SCAN+rVV10, and the mesh was chosen for a slab with one."]}}, {"leaves_as": "GeCl₄(g)", "its_unpaired_electrons_in_r²SCAN+rVV10": 0, "energy_eV": {"r²SCAN+rVV10": 2.3, "RPBE": -0.87, "rev-vdW-DF2": 1.09, "HSE06": 1.16}, "methods_on_the_sign": "they disagree, though the two with dispersion agree", "bonds_cut": {"Ge–Ge": 3, "Ge–Cl": 3}, "net_bonds_gained_by_the_rest": {"Ge–Ge": 1}, "its_ligands": "It had 1 of its 4 ligands, and took 3 from other atoms.", "atoms_tried": 2, "largest_move_of_the_rest_Å": 1.44}], "from_the_starting_surface": [{"leaves_as": "GeH(g)", "its_unpaired_electrons_in_r²SCAN+rVV10": 1, "energy_eV": {"r²SCAN+rVV10": 5.27, "RPBE": 4.0, "rev-vdW-DF2": 4.51, "HSE06": 5.09}, "methods_on_the_sign": "they agree", "bonds_cut": {"Ge–Ge": 3}, "net_bonds_gained_by_the_rest": {"Ge–Ge": 2}, "its_ligands": "It had 1 of its 1 ligand already.", "atoms_tried": 2, "largest_move_of_the_rest_Å": 1.29, "doubts": ["Some of these results are doubtful; see the notes after them."], "notes_on_the_results": {"doubts": ["It has little or no gap in r²SCAN+rVV10, and the mesh was chosen for a slab with one."]}}]}, "the_modified_layer": {"about": "All in r²SCAN+rVV10, as means over each group. For the surface's own atoms, two numbers are the values before and after the modification. Bonds are judged by distance. A back bond joins two of the starting surface's atoms, other than H and terminal groups, and counts as broken once it's 25% longer or another atom has gone into it. ICOHP (more negative for a stronger covalent bond, and not a bond energy) and the bond order ICOBI come from our DFT code's own, still provisional projection, and compare only between bonds of the same elements. Bader's charges are left out where their basins are in doubt. Löwdin's depend on the projection, and show only trends.", "added_atoms": [{"atoms": "12 Cl, bonded to 1 Ge", "height_over_those_Å": 1.93, "Bader_charge_e": -0.5, "Löwdin_charge_e": -0.18, "Cl–Ge": {"length_Å": 2.144, "ICOHP_eV": -6.53, "ICOBI": 0.91}}], "lowest_and_highest_added_atom_over_the_starting_top_Å": [0.4, 0.81], "mean_distance_to_the_nearest_like_added_atom_Å": {"Cl": 3.28}, "the_surface's_atoms": [{"atoms": "12 Ge, bonded to 1 Cl of the added atoms", "rise_Å": -0.07, "Bader_charge_e": [0.31, 0.51], "change_of_Löwdin_charge_e": 0.21, "back_bonds_an_atom": {"before": 3.0, "kept": 3.0}, "kept_back_bonds": {"to": "Ge", "length_Å": [2.433, 2.415], "ICOHP_eV": [-5.32, -5.35], "ICOBI": [0.921, 0.847]}}], "broken_back_bonds_in_the_cell": 0}, "levels_eV": {"about": "The edges are the highest filled and lowest empty levels on the mesh, from the vacuum over the top face. The whole slab's are often states of its untreated back, so the upper half's take only levels with a third or more of their weight above about the starting slab's middle, and can jump by 1 eV or more as a level crosses that share. They are a thin slab's, which may be surface states, and aren't the bulk's ionisation energy or electron affinity.", "edges": {"r²SCAN+rVV10": {"before": {"whole_slab": [-4.43, -3.41], "upper_half": [-4.43, -3.41]}, "after": {"whole_slab": [-6.25, -5.22], "upper_half": [-6.25, -5.22]}}, "HSE06": {"before": {"whole_slab": [-4.59, -3.19], "upper_half": [-4.59, -3.19]}, "after": {"whole_slab": [-6.5, -5.08], "upper_half": [-6.5, -5.08]}}}, "rise_of_the_vacuum_level_over_the_held_atoms'_potential": {"r²SCAN+rVV10": 1.85, "RPBE": 1.73, "rev-vdW-DF2": 1.74, "HSE06": 1.93}}, "other_structures": {"others_that_r²SCAN+rVV10_relaxed_to_within_0.01_to_0.2_eV_a_cell": 0, "some_with_other_sites_or_bonds (which needn't be the next lowest)": [{"r²SCAN+rVV10_energy_above_this_one_eV_a_cell": 0.7, "added_atoms": "12 Cl bonded to 1 Ge. Broken bonds of the surface's own: 2. New ones: 2."}]}, "structure": {"about": "Relaxed in r²SCAN+rVV10, in Cartesian Å, and without its 48 deepest atoms.", "cell": [[12.0, 0.0, 0.0], [0.0, 11.313, 0.0], [0.0, 0.0, 30.0]], "added": ["Cl 6.00 6.56 13.25", "Cl 2.00 6.56 13.25", "Cl 10.00 6.56 13.25", "Cl 10.00 0.90 13.25", "Cl 2.00 0.90 13.25", "Cl 6.00 0.90 13.25", "Cl 12.00 3.99 12.85", "Cl 8.00 3.99 12.85", "Cl 4.00 9.65 12.85", "Cl 4.00 3.99 12.85", "Cl 12.00 9.65 12.85", "Cl 8.00 9.65 12.85"], "others": ["Ge 6.00 7.14 11.19", "Ge 10.00 1.49 11.19", "Ge 10.00 7.14 11.19", "Ge 2.00 7.14 11.19", "Ge 6.00 1.49 11.19", "Ge 2.00 1.49 11.19", "Ge 4.00 8.48 11.06", "Ge 8.00 2.82 11.06", "Ge 12.00 2.82 11.06", "Ge 12.00 8.48 11.06", "Ge 4.00 2.82 11.06", "Ge 8.00 8.48 11.06", "Ge 2.00 5.64 9.24", "Ge 6.00 5.64 9.24", "Ge 10.00 5.64 9.24", "Ge 2.00 11.30 9.24", "Ge 10.00 11.30 9.24", "Ge 6.00 11.30 9.24", "Ge 8.00 4.27 9.13", "Ge 0.00 4.27 9.13", "Ge 4.00 9.92 9.13", "Ge 4.00 4.27 9.13", "Ge 0.00 9.92 9.13", "Ge 8.00 9.92 9.13"]}, "run_times": ["r²SCAN+rVV10 relaxation of the starting surface in our DFT code, with other functionals' single points (84 atoms): 1,181 s on 16 vCPUs (AMD EPYC).", "r²SCAN+rVV10 relaxations of a gas in our DFT code, with other functionals' single points, 7 runs (2 to 5 atoms): 29 to 582 s each on 8 vCPUs (AMD EPYC).", "relaxations with the treatment undone, on the learned potential PET-MAD-S (1.6): 107 s on 16 vCPUs (AMD EPYC 9755).", "r²SCAN+rVV10 relaxations of the surfaces that products leave behind, in our DFT code, with other functionals' single points, 2 runs (79 to 82 atoms): 1,580 to 16,484 s each on 16 vCPUs (AMD EPYC, Intel Xeon).", "HSE06 single points in our DFT code, from r²SCAN+rVV10's states, 2 runs (82 to 84 atoms): 108 to 243 s each on one H100.", "a look for atoms to remove, on the learned potential PET-MAD-S (1.6), 2 runs: 17 to 22 s each on 16 vCPUs (Intel Xeon).", "basin hopping on the learned potentials PET-MAD-XS and PET-MAD-S (1.6), 2 runs (84 atoms): 1,494 to 1,719 s each on 16 vCPUs (AMD EPYC, Intel Xeon).", "r²SCAN+rVV10 relaxations of a coverage's candidates in our DFT code, with other functionals' single points, 3 runs (84 atoms): 2,340 to 2,630 s each on 16 vCPUs (AMD EPYC, AMD EPYC 9755).", "relaxations with a learned potential, and not DFT, 4 runs (84 atoms): 1 s each on one shared H100."]}